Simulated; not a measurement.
{"formula": "TaCo2Ru", "space_group": "P4/mmm", "property": "orbital make-up of the electronic states", "method": {"name": "r²SCAN, with Löwdin's projections of the states", "program": "our DFT code", "known_error": "In our tests on 61 crystals, our DFT code and VASP agreed within 0.05 eV on a centre and 1 point on a share nine times in ten, but another choice of orbitals often changes a share by 10 to 60% of itself, and typically moves a centre by 0.1 eV, or by 0.3 for an early metal's d and 0.7 for a metal's p."}, "notes": ["Our DFT code projects the states on free atoms' orbitals, made orthogonal by Löwdin's method, and our own script averages over energy, so counts and shares are approximate.", "A shell's centre is the mean energy of the middle 80% of its filled states, over all its element's atoms, and its marks are the means around their 10% and 90% points. Its count includes its share of the bonds, so a formally empty shell has one too.", "Energies are from the Fermi level, and states are counted down to −12 eV, or −17 for Ta 5d. A shell may have gaps between its marks, so its centre is a mean and needn't be a level. Weight in a distant band can pull a mark far out, and the centre too.", "Densities of states are of both spins, and are converged to about 5%, except beside narrow peaks and in dips. Those at the Fermi level are averaged over about 0.1 eV, so beside a steep edge they take in its tail.", "The rest of the states lies in shells that aren't named, such as most elements' outer s, or in no orbital, as between the atoms. Most metals' empty p shells aren't projected on, so their neighbours' counts and shares take in part of that weight.", "These states are calculated without spin–orbit coupling, which would split Ta 5d.", "The remaining notes are on the crystal's structure and ground state.", "r²SCAN puts the magnetic metals Cr, Fe and Co too low in energy beside many of their compounds, so one that has been made can seem unstable, most of all where that element is among its competing phases.", "r²SCAN can give a metal moments that are too large, or that the real one lacks, and can choose the wrong order."], "structure": {"cell": {"a": 3.773, "c": 3.68}, "sites": [["Ta", "1a", 0, 0, 0], ["Co", "2e", 0, 0.5, 0.5], ["Ru", "1c", 0.5, 0.5, 0]], "relaxed_in": "r²SCAN", "starting_structure": "a calculated one from the Alexandria database"}, "values": {"filled_shells": {"Ta 5d": {"electrons_per_atom": 4.0, "centre_eV": -3.15, "lower_mark_eV": -5.3, "upper_mark_eV": -0.9}, "Co 3d": {"electrons_per_atom": 7.7, "centre_eV": -2.52, "lower_mark_eV": -4.4, "upper_mark_eV": -0.9}, "Ru 4d": {"electrons_per_atom": 7.4, "centre_eV": -2.95, "lower_mark_eV": -5.1, "upper_mark_eV": -0.8}}, "states_at_the_fermi_level_per_eV_per_atom": 0.55, "mean_states_per_eV_per_atom_in_ranges_from_the_fermi_level": {"−1.5 to 0 eV": 1.06, "−0.3 to 0 eV": 0.7, "0 to 0.3 eV": 0.5, "0 to 1.5 eV": 0.64}, "shares_at_the_fermi_level_percent": {"Co 3d": 45, "Ru 4d": 32, "Ta 5d": 11, "the rest": 12}, "states_at_the_fermi_level_per_eV_per_atom_of_its_element": {"Ta 5d": 0.25, "Co 3d": 0.5, "Ru 4d": 0.7}}, "ground_state": {"method": "r²SCAN", "program": "our DFT code", "energy_above_hull_meV_per_atom": 61, "magnetic_order": "antiferromagnetic"}, "notes_on_the_results": {"notes": ["Within 1.5 eV of the Fermi level the density of states, per eV and atom and averaged over about 0.1 eV, is highest (1.58) at −1.35 eV. Within 1.5 eV of the Fermi level it is lowest (0.17) at +1.10 eV."]}, "run_times": {"this_property": ["Our DFT code, r²SCAN single point with density of states (8 atoms, 500 k-points, 2,601-point k-mesh for the density of states, spin-polarised): 21 s on 16 vCPUs (AMD EPYC)."]}}